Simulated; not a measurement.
{"formula": "YZrAs2", "space_group": "P4/mmm", "property": "relaxed structure and formation energy", "method": {"name": "r²SCAN", "program": "dft", "known_error": "On compounds other than oxides and halides in our tests, it missed measured formation enthalpies by 0.06 eV per atom and volumes by 1.6% on average. Its competing phases and elements may have used any of our builds. Put on one zero, their energies agreed within 0.13 meV per atom in nine of ten, but about one magnetic run in fifty ended in another state."}, "notes": ["A learned potential took the relaxation's first steps, and DFT finished it. No distortion of lower symmetry was looked for, except any that an order of spins or orbitals brings, so the crystal may be unstable against one.", "The hull is built from a list of measured and predicted phases of these elements, in the same method. Most of those were relaxed by a learned potential and then loosely by DFT, which in a few left the potential's cell as it was.", "In our tests the cohesive energies of 22 transition metals missed by 0.4 eV per atom on average, and a compound carries its elements' errors in proportion.", "The states at the Fermi level are averaged over about 0.1 eV.", "A label such as As1 counts that element's sites, in the structure's order.", "The formation energy is relative to hcp Y (ferromagnetic in r²SCAN, unlike the real metal; the moments lower that metal by about 40 meV per Y atom), ω-Zr (lower in r²SCAN than its usual form) and black As (not its usual form).", "Our list of phases has no other structure of this formula, so none was compared."], "structure": {"cell": {"a": 3.982, "c": 5.61}, "sites": [["Y", "1a", 0, 0, 0], ["Zr", "1d", 0.5, 0.5, 0.5], ["As", "1b", 0, 0, 0.5], ["As", "1c", 0.5, 0.5, 0]], "relaxed_in": "r²SCAN", "before_relaxation": {"source": "a calculated one from the Alexandria database", "space_group": "P4/mmm", "cell": {"a": 3.989, "c": 5.637}, "sites": [["Y", "1a", 0, 0, 0], ["Zr", "1d", 0.5, 0.5, 0.5], ["As", "1b", 0, 0, 0.5], ["As", "1c", 0.5, 0.5, 0]]}}, "values": {"formation_energy_eV_per_atom": -1.505, "energy_above_hull_meV_per_atom": 69, "cohesive_energy_eV_per_atom": 5.39, "band_gap_eV": 0.0, "states_at_fermi_level_per_eV_per_atom": 0.36, "unenhanced_sommerfeld_coefficient_mJ_per_K2_per_mol_of_atoms": 0.85, "density_g_per_cm3": 6.16, "volume_Å3_per_atom": 22.23, "magnetic_order": "none", "dimensions_of_bonding": 3, "is_polar": false, "nearest_neighbours_Å": {"Y–As": 2.81, "Zr–As": 2.81}, "neighbours": {"Y": "6 As (2 at 2.81 and 4 at 2.82 Å) [YAs₆ octahedron]", "Zr": "6 As (2 at 2.81 and 4 at 2.82 Å) [ZrAs₆ octahedron]", "As1": "2 Y at 2.81 Å and 4 Zr at 2.82 Å", "As2": "2 Zr at 2.81 Å and 4 Y at 2.82 Å"}, "shortest_distances_of_other_pairs_Å": {"Y–Zr": 3.97, "Y–Y": 3.98, "Zr–Zr": 3.98}, "lowest_mixture_of_other_formulas": [{"formula": "YAs", "space_group": "Fm-3m", "share_of_atoms": 0.5, "formation_energy_eV_per_atom": -1.816, "structure_is_from": "the Materials Project"}, {"formula": "ZrAs", "space_group": "P6_3/mmc", "share_of_atoms": 0.5, "formation_energy_eV_per_atom": -1.332, "structure_is_from": "the Materials Project"}], "energy_above_that_mixture_meV_per_atom": 69}, "notes_on_the_results": {"notes": ["Through its 6 As, Y shares edges with 4 Y and 8 Zr, and corners with 6 Y (Y–As–Y 180°). Through its 6 As, Zr shares edges with 8 Y and 4 Zr, and corners with 6 Zr (Zr–As–Zr 180°).", "No lower state came from starting with parallel or opposed spins."]}, "run_times": {"relaxation_and_ground_state": ["The learned potential PET-MAD, first guess at the structure, which DFT may not use (4 atoms): 10 s on 4 vCPUs (Intel Xeon).", "r²SCAN single point, 13 runs: from 6 s (4 atoms, 96 k-points, spin-polarised) to 28 s (8 atoms, 256 k-points, spin-polarised, light settings) on 4 vCPUs, summing to 2.4 min.", "r²SCAN relaxation (4 atoms, 400 k-points, 4 steps): 9 s on 4 vCPUs (AMD EPYC).", "r²SCAN relaxation (4 atoms, 2,304 k-points, 4 steps): 9 s on 16 vCPUs (Intel Xeon).", "r²SCAN single point with band energies (4 atoms, 490 k-points, bands at 233 k-points): 9 s on 4 vCPUs (AMD EPYC).", "Together these used 14 vCPU-minutes."]}}